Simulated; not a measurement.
{"formula": "WMnPt6", "space_group": "P4/mmm", "property": "Bader charges", "method": {"name": "r²SCAN, with Bader's analysis of the density", "program": "our DFT code", "known_error": "In our tests on over 100 crystals, our DFT code's and VASP's mean charges of an element differed by 0.01 e in the median, and by about 0.3 e at most, in perchlorates, where our DFT code's match a calculation with all the electrons."}, "notes": ["A Bader charge is not an oxidation state: in a salt it's usually smaller, and in an alloy it also counts how the atoms share the space.", "Our own script averages the atoms' charges, and gives any maximum of the density on a bond between two like atoms of a non-metal or metalloid to those atoms.", "Electrons between the atoms, as in an electride, count as an atom's unless the density has a maximum there.", "The values leave out spin–orbit coupling.", "The remaining notes are on the crystal's structure and ground state.", "r²SCAN can give a metal moments that are too large, or that the real one lacks, and can choose the wrong order."], "structure": {"cell": {"a": 3.936, "c": 7.84}, "sites": [["W", "1a", 0, 0, 0], ["Mn", "1b", 0, 0, 0.5], ["Pt", "1c", 0.5, 0.5, 0], ["Pt", "1d", 0.5, 0.5, 0.5], ["Pt", "4i", 0, 0.5, 0.2433]], "relaxed_in": "r²SCAN", "starting_structure": "a calculated one, made by putting other elements into a structure from the Materials Project or the Crystallography Open Database and relaxing it with the learned potential PET-OMat"}, "values": {"mean_charges_e": {"W": 1.45, "Mn": 1.09, "Pt": -0.42}, "mean_basin_volumes_Å3": {"W": 12.4, "Mn": 10.0, "Pt": 16.5}}, "ground_state": {"method": "r²SCAN", "program": "our DFT code", "energy_above_hull_meV_per_atom": 11, "magnetic_order": "antiferromagnetic"}, "run_times": {"this_property": ["Our DFT code, r²SCAN single point with Bader charges (16 atoms, 400 k-points, spin-polarised): 44 s on 16 vCPUs (AMD EPYC)."]}}